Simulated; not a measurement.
{"step": "CH2CHCHC* → CHCHCHC* + H*", "face": "RuAl(100)", "about": "Part of a network of reactions for the thermal atomic layer deposition of RuAl on itself. The slab was cut from the crystal at rev-vdW-DF2's lattice (a = 2.993 Å), and is 8.8 Å thick, with its lowest 57% of atoms held and Al outermost. In rev-vdW-DF2 it had the lowest surface energy of 8 endings of 5 low-index faces that aren't polar, each in its smallest cell, at chemical potentials midway between those of the film's equilibria with its two neighbouring solids. In rev-vdW-DF2's tests of this slab with Cl, CO and an adatom, a finer k-mesh than the energies' moved an energy of adsorption by up to 0.02 eV (0.9%), a wider cell (where the site was the same) by 0.02 eV (0.9%), and more held layers by 0.02 eV (1.2%), where the percentages are of those energies' mean size.", "method": "Plane-wave PAW DFT in our DFT code. rev-vdW-DF2 made the structures and vibrations, from starts that learned potentials proposed, and r²SCAN+rVV10, optB88-vdW and RPBE are single points on those structures. optB88-vdW is close kin to rev-vdW-DF2, so their agreement shows little, and RPBE has no dispersion, so it binds large fragments too weakly. A star marks what is adsorbed. Each fragment is alone in its cell on a clean face, where a film that grows is crowded and rough. Energies are electronic, with no zero-point energy unless they say so. The slab is Al48Ru36, with its lowest 48 atoms held, in a cell of 1.07 nm² by 25 Å, with a dipole correction. Its k-mesh is 2×2 shifted for structures and 3×3 for energies, which are extrapolated from a Gaussian smearing of 0.2 eV. Each energy had a search for lower electronic states. rev-vdW-DF2's also tested for a magnet, and the other methods have spin only where it found one. Wavenumbers are with the slab held still, so by the reduced mass the stretch of a bond to one of its atoms is too low, by up to about half where that atom is much the lighter. Reactants and products are each at their lowest found, and apart, from runs that aren't among those timed here. Atoms count as bonded within 1.22 times the sum of their covalent radii plus 0.1 Å, and hollows of different stacking aren't told apart.", "search": "The learned potential PET-MAD began 18 scans and 40 guesses with the bonds half made, and refined the lowest, which it also tried at 24 other places. Another learned potential climbed from 32 copies of the lowest tops. DFT tried 4 of the lowest paths, and a lower one may exist. Moves between sites and conformers are taken to be faster than the step. One calculator jumped between all these structures, which is the likely cause of any warning on its trajectory's energy.", "known_errors": ["Against 15 barriers of small molecules on Ru, Rh, Ir and NiAl, derived from measurements (three are those of functionals that match molecular beams, one of them RPBE), the mean absolute error was 0.41 eV (46% of the mean size) in rev-vdW-DF2, 0.50 (55%) in r²SCAN+rVV10, 0.35 (39%) in optB88-vdW and 0.16 (18%) in RPBE. On average rev-vdW-DF2 put the 7 from the gas 0.56 eV (77%) too low, the 5 splittings on the surface 0.29 eV (31%) too low and the 3 recombinations 0.28 eV (22%) too high. In rev-vdW-DF2, 29 differences between them of over 0.2 eV (0.87 on average) were 58% off, and 86% had the right sign. So rev-vdW-DF2 missed our pass mark (0.2 eV and 25%, with differences under 50% off and 85% right in sign). RPBE met it. Trends between faces are barely tested. No measured case had a halogen, a precursor or a large ligand, or was on Mo or a silicide.", "A random 162 steps were searched again on PET-MAD alone, about three times as hard and from another seed. In rev-vdW-DF2 its top was over 0.1 eV lower (about 14% of a typical barrier) in 24, and that much higher in 11. Only 10 of the lower ones were converged saddles that lead to the products, and those were at most 0.5 eV lower.", "As a test of the program alone, VASP made r²SCAN+rVV10 single points on the same structures for 1099 steps of smaller fragments without spin. Its barriers differed from our DFT code's by a mean 0.004 eV (0.6% of their mean size), and by at most 0.03."], "outcome": "The top is a saddle that was converged on DFT's forces, with a negative curvature along its mode. DFT relaxations from its two sides gave the structures before and after it. Those could stop at 0.05 eV/Å, so either may be a shelf and no true minimum.", "top_above_the_reactants_eV": {"rev-vdW-DF2": 1.22, "r²SCAN+rVV10": 1.16, "optB88-vdW": 1.3, "RPBE": 1.31, "range": "0.15 eV, 12% of their mean size (0.14 eV without RPBE)"}, "reaction_energy_eV": {"rev-vdW-DF2": 0.55, "r²SCAN+rVV10": 0.64, "optB88-vdW": 0.47, "RPBE": 0.48, "range": "0.17 eV, 32% of their mean size (0.17 eV without RPBE)", "signs": "agree"}, "rates": {"about": "By transition-state theory, at kT/h over the highest in free energy of the top and the two sides, with no tunnelling, diffusion or count of equivalent paths. Where two fragments meet, a constant is per site, and is to be multiplied by both coverages. The adsorbate's atoms vibrate harmonically on a rigid slab, with imaginary modes and those under 50 cm⁻¹ raised to that, which understates the entropy of what is loosely bound.", "°C": [200, 300, 400], "forward": {"rev-vdW-DF2_zero_point_change_to_the_top_eV": -0.18, "rev-vdW-DF2_prefactor_over_the_top_at_300_°C_per_s": "1.3e+13", "log10_rate_constant_per_s": {"rev-vdW-DF2": [2.0, 4.0, 5.4], "r²SCAN+rVV10": [2.6, 4.5, 5.9], "optB88-vdW": [1.2, 3.3, 4.8], "RPBE": [1.0, 3.2, 4.7], "range": [1.6, 1.3, 1.2], "range_without_RPBE": [1.4, 1.2, 1.1]}}, "backward": {"rev-vdW-DF2_zero_point_change_to_the_top_eV": -0.06, "rev-vdW-DF2_prefactor_over_the_top_at_300_°C_per_s": "4.3e+12", "log10_rate_constant_per_s": {"rev-vdW-DF2": [6.1, 7.3, 8.1], "r²SCAN+rVV10": [7.7, 8.6, 9.2], "optB88-vdW": [4.4, 5.9, 6.9], "RPBE": [4.3, 5.8, 6.9], "range": [3.4, 2.8, 2.3], "range_without_RPBE": [3.3, 2.7, 2.3]}}}, "in_rev-vdW-DF2": {"apart": {"CH2CHCHC*": "C to 2 Al and 1 Ru; C to 1 Al (×2)", "CHCHCHC*": "C to 3 Al and 1 Ru; C to 1 Al", "H*": "H to 1 Al"}, "along_the_path": {"before": {"eV_against_the_top_on_the_structures_mesh": -1.24, "parting_C6–H8_Å": 1.1, "bonded": "C to 2 Al and 1 Ru; C to 1 Al (×2)"}, "top": {"eV_against_the_top_on_the_structures_mesh": 0.0, "parting_C6–H8_Å": 1.45, "bonded": "C to 3 Al and 1 Ru; C to 1 Al (×2); H to 1 Al and 1 Ru"}, "after": {"eV_against_the_top_on_the_structures_mesh": -0.65, "parting_C6–H8_Å": 2.64, "bonded": "C to 2 Al and 1 Ru; C to 1 Al; H to 1 Ru"}}, "at_the_top": {"bonds_to_the_slab_Å": {"C1–Al(s)": [1.96, 2.15, 2.36], "C1–Ru(s)": [2.39], "C2–Al(s)": [2.45], "C6–Al(s)": [1.98], "H8–Ru(s)": [1.96], "H8–Al(s)": [1.98]}, "own_bonds_Å": {"C1–C2": 1.45, "C2–H3": 1.1, "C2–C4": 1.41, "C4–H5": 1.1, "C4–C6": 1.41, "C6–H7": 1.1}, "bader_charge_e": -2.6, "bader_charges_e": {"C1": -1.52, "C2": -0.2, "H3": 0.0, "C4": -0.06, "H5": 0.01, "C6": -0.68, "H7": -0.02, "H8": -0.13}, "work_function_eV": {"clean": 3.36, "with_it": 3.67}, "d_band_centre_of_the_bonded_atoms_when_clean_eV": -1.24, "largest_move_of_a_slab_atom_Å": 0.25, "wavenumbers_cm-1": "1015i 108 160 213 239 262 422 459 535 656 744 770 878 979 984 1015 1086 1191 1244 1381 1425 2955 2961 3023", "structure_Å": "C1 0.00 0.00 1.02; C2 -0.87 0.13 2.17; H3 -0.98 -0.77 2.81; C4 -1.50 1.29 2.66; H5 -2.08 1.21 3.58; C6 -1.43 2.48 1.91; H7 -1.87 3.38 2.37; H8 -2.31 2.28 0.78; Ru(s) -0.21 0.46 -1.31; Al(s) 1.79 0.78 0.13; Al(s) -2.17 -0.08 0.11; Al(s) 0.29 -1.67 0.06; Al(s) -0.45 2.58 0.20; Ru(s) -2.63 2.09 -1.14"}}, "run_times": ["a search for a fragment's poses with the learned potential PET-MAD (92 atoms): 318 s on 16 vCPUs (AMD EPYC).", "a search for a step's saddles with the learned potential PET-MAD (92 atoms): 601 s on 16 vCPUs (AMD EPYC).", "rev-vdW-DF2 search for a saddle and its ends in our DFT code, with the learned potential PET-MAD choosing the steps, 2 runs (92 atoms): 559 to 896 s each on 16 vCPUs (AMD EPYC).", "rev-vdW-DF2 relaxation of a slab in our DFT code (84 atoms): 28 s on 16 vCPUs (AMD EPYC).", "rev-vdW-DF2 single point on a slab in our DFT code, with a search for lower electronic states, 3 runs (84 to 92 atoms): 19 to 294 s each on 16 vCPUs (AMD EPYC).", "r²SCAN+rVV10 single point on a slab in our DFT code, with a search for lower electronic states, 2 runs (84 to 92 atoms): 89 to 143 s each on 16 vCPUs (AMD EPYC).", "optB88-vdW single point on a slab in our DFT code, with a search for lower electronic states, 2 runs (84 to 92 atoms): 42 s each on 16 vCPUs (AMD EPYC).", "RPBE single point on a slab in our DFT code, with a search for lower electronic states, 2 runs (84 to 92 atoms): 21 to 42 s each on 16 vCPUs (AMD EPYC).", "searches for saddles and their ends with a learned potential, and not DFT (92 atoms): 7 s on one shared H100.", "rev-vdW-DF2 force constants of an adsorbate by finite differences in our DFT code, 2 runs (92 atoms): 443 to 478 s each on 16 vCPUs (AMD EPYC)."]}